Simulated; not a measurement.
{"case": "Pt in place of Ni at the interface of NiAl(001) on GaAs(001)", "method": "The results below are calculated by density functional theory, and not measured. Each follows the name of its functional. The learned potential PET-MAD relaxed 17 starting structures. From its lowest, r²SCAN in our DFT code (PAW, 500 eV, Gaussian smearing of 0.1 eV) relaxed 3 to 0.02 eV/Å on a shifted 3×3 k-mesh, and gave the listed sites' values on 5×5. The slab has a dipole correction. Its two ends are held, at the distance that PET-MAD's relaxation or else the clean cell gave, unless r²SCAN's stress across it was over 0.3 GPa and so reset that. HSE06, also in our DFT code, ran on the whole cell at r²SCAN's structures. Its value is its difference from r²SCAN on 2×2, added to r²SCAN's. Taking that on 2×2 with another shift instead moves the energies and shifts that are given by up to 0.02 eV. For 2 of HSE06's sites our DFT code warned that a state with a gap or unpaired electrons might lie lower, which wasn't pursued. Band edges are the bulk crystal's in the same functional, placed in the cell by the potential at its atoms. For the lower density, only each region's lowest site, and any undistorted rival of a distorted one, were relaxed again by r²SCAN in a wider cell, with spin where they had it and values on 3×3. The meshes leave a change of under about 0.03 eV between the densities unresolved. A site has spin only where a moment is given. Nothing has spin–orbit coupling.", "check_against_measurements": "Too few measurements were found to check this method on compounds: r²SCAN missed 5 measured shifts of the barrier, all but one by hydrogen at an unknown density, by 0.06 eV (root mean square), against 0.14 eV for guessing no change. At contacts on Si and Ge the same method failed its checks of both segregation energies and shifts. No measurement tested a segregation or partition energy at a contact on a compound, which site is lowest, the barriers themselves, or any value in HSE06 or at the lower density.", "numerical_checks": "In 24 cases at contacts, r²SCAN single points in VASP came within 0.08 eV of our DFT code's for one segregation energy each and any shift, and a finer k-mesh moved those by up to 0.04 eV. A longer search found no lower site for that energy but for a form of Se in Si that only a dense sheet can take. A slab thinner by a fifth moved four dopants' energies at one contact by up to 0.07 eV from the semiconductor's interior and 0.13 eV from the metal's.", "limits": "This is one ordered interface at 0 K, with one dopant atom in each cell. It has no steps, dislocations, vacancies, clusters or second phases, which can dominate a real sample, and nothing tests whether so much of the dopant would dissolve.", "interface": "Calculated figures here are r²SCAN's, unless another method is named. NiAl (CsCl type, space group Pm-3m, with a = 2.86 Å before straining) is laid with its (001) face on GaAs(001), and its [1 0 0] direction along the semiconductor's [1 0 0]. The semiconductor has r²SCAN's own lattice, and the contact is strained to fit it, by −1.0% both along that direction and across it. This orientation was picked because it fits a small cell, and needn't be the one in which a real film grows. The GaAs ends in a plane of 4 As. The next plane has 8 Al, and the one over it 8 Ni. The bonds from the semiconductor to the contact, up to 1.2 times the sum of the covalent radii, are 8 As–Al of 2.51 Å. The slab has 29 Å of the semiconductor under 15 Å of the contact. The contact's far face is held on the strained crystal's sites, and is bare. The clean slab is calculated without spin, though r²SCAN would give that face moments of up to 0.1 μB an atom. Hydrogen closes 6 of the 8 bonds of the semiconductor's far face, and lone pairs fill the rest. The learned potential PET-MAD searched over where each crystal ends and how the two lie, and r²SCAN relaxed 3 of its lowest structures. The lowest of those was taken, with chemical potentials in the middle of their range. Short anneals with that potential then found no lower arrangement of the same atoms, and in r²SCAN another is only 0.10 eV higher. The search may have missed a lower structure, and kept only abrupt ones, so any mixing or further reaction of the two crystals is left out. The structure wasn't compared with a measured one.", "definitions": "The segregation energy is that of the cell with Pt on the lowest site found at the interface, less that with it on the lowest found in one side's interior, both in place of Ni. It is negative where the dopant prefers the interface, which reaches from about 3.2 Å under the boundary to 3.2 Å over it. The boundary is the height at which GaAs, below, meets NiAl. The energies in sites count from that lowest site at the interface. Every cell is neutral and has one dopant, so in an interior too the dopants form a sheet. Its carriers can pass to the other side, 1 to 2 nm away, so that reference isn't a bulk crystal's at a set Fermi level. The shift is the doped cell's barrier for electrons less the clean cell's, from the electrostatic potential at the deep atoms of each side, so that it includes any band bending in the first 1 to 2 nm. The barrier for holes changes by as much the other way. A barrier lies between the Fermi level and a band edge of bulk GaAs, and is negative where the Fermi level is in that band. It wasn't tried in place of As, Ga or Al or as an interstitial, where it may lie lower.", "warnings": ["HSE06 had a coarse k-mesh here, on which other contacts' shifts were up to about 0.1 eV off."], "dopant_density_in_1e14_per_cm2": 1.56, "segregation_energy_eV": {"from the interior of NiAl": {"r2SCAN": -0.13, "HSE06": -0.17}}, "electron_barrier_shift_eV": {"r2SCAN": -0.04, "HSE06": -0.04}, "lowest_site_at_the_interface": {"relaxed_in": "r2SCAN", "place": "the second atomic layer of NiAl", "sort": "in place of Ni", "height_over_the_boundary_A": 2.3, "neighbours": "8 Al at 2.51 to 2.62 Å and 5 Ni at 2.78 to 3.03 Å", "replaces_atom": 92}, "barriers_eV": {"r2SCAN": {"clean": {"for electrons": 0.47, "for holes": 0.49}, "doped": {"for electrons": 0.43, "for holes": 0.53}}, "HSE06": {"clean": {"for electrons": 0.73, "for holes": 0.62}, "doped": {"for electrons": 0.69, "for holes": 0.66}}}, "at_a_lower_density_in_r2SCAN": {"dopant_density_in_1e14_per_cm2": 0.78, "segregation_energy_eV": {"from the interior of NiAl": -0.15}, "electron_barrier_shift_eV": -0.02, "neighbours_at_the_interface": "8 Al at 2.51 to 2.60 Å and 5 Ni at 2.79 to 3.02 Å"}, "sites": [{"relaxed_in": "r2SCAN", "place": "the second atomic layer of NiAl", "sort": "in place of Ni", "height_over_the_boundary_A": 2.3, "neighbours": "8 Al at 2.51 to 2.62 Å and 5 Ni at 2.78 to 3.03 Å", "replaces_atom": 92, "counts_as_the_interface": true, "energy_eV": {"r2SCAN": 0.0, "HSE06": 0.0}, "electron_barrier_shift_eV": {"r2SCAN": -0.04, "HSE06": -0.04}}, {"relaxed_in": "r2SCAN", "place": "the interior of NiAl", "sort": "in place of Ni", "height_over_the_boundary_A": 8.3, "neighbours": "8 Al at 2.55 to 2.56 Å and 6 Ni at 2.83 to 2.96 Å", "replaces_atom": 124, "counts_as_the_interface": false, "energy_eV": {"r2SCAN": 0.13, "HSE06": 0.17}}], "change_in_an_electrons_potential_energy": {"about": "In r²SCAN, with the dopant on that lowest site: the median over the other atoms in slices of 4 Å, against the deep atoms of GaAs.", "height_over_the_boundary_A": [-29, -26, -22, -18, -14, -10, -6, -3, 2, 6, 10, 14], "eV": [0.0, 0.0, 0.0, 0.0, 0.0, 0.0, 0.0, -0.01, 0.01, 0.04, 0.04, 0.04]}, "structures": {"about": "Cartesian positions in Å, both relaxed in r²SCAN. The doped one has the lowest site at the interface, and began from PET-MAD's relaxed structure. Atoms count from 1.", "cell": [[8.0141, 0.0, 0.0], [0.0, 8.0141, 0.0], [0.0, 0.0, 59.029]], "boundary_z": 36.98, "held_atoms": [1, 2, 8, 9, 15, 16, 22, 23, 29, 30, 31, 32, 33, 34, 128, 129, 135, 136, 142, 143, 149, 150, 156, 157, 163, 164, 170, 171, 177, 178], "clean": ["As 4.009 6.067 7.325", "Ga 6.186 2.020 8.930", "As 6.012 4.019 10.344", "Ga 0.002 7.994 11.763", "As 0.002 2.004 13.165", "Ga 2.015 6.012 14.598", "As 2.006 0.002 16.016", "As 4.009 1.868 7.710", "Ga 5.839 6.027 8.931", "As 6.013 0.012 10.344", "Ga 0.002 4.027 11.763", "As 0.002 6.011 13.195", "Ga 1.997 2.005 14.598", "As 2.006 4.009 16.016", "As 0.002 5.877 7.713", "Ga 1.832 2.020 8.930", "As 2.006 4.019 10.344", "Ga 4.009 0.020 11.764", "As 4.009 2.004 13.196", "Ga 6.004 6.012 14.598", "As 6.013 0.002 16.016", "As 0.002 2.060 7.324", "Ga 2.179 6.028 8.931", "As 2.005 0.013 10.344", "Ga 4.009 3.987 11.762", "As 4.009 6.010 13.165", "Ga 6.022 2.005 14.598", "As 6.013 4.009 16.016", "H 4.008 4.558 7.197", "H 4.010 0.504 7.068", "H 4.008 2.654 6.430", "H 0.002 6.663 6.432", "H 0.001 4.512 7.073", "H 0.002 0.553 7.190", "Ga 4.010 4.007 17.434", "As 4.010 6.013 18.850", "Ga 6.014 2.006 20.271", "As 6.013 4.009 21.689", "Ga 0.003 0.002 23.107", "As 0.003 2.006 24.525", "Ga 2.007 6.013 25.944", "As 2.007 0.002 27.362", "Ga 4.010 4.010 28.781", "Ga 4.010 0.004 17.434", "As 4.010 2.006 18.854", "Ga 6.012 6.013 20.271", "As 6.013 0.002 21.689", "Ga 0.003 4.010 23.107", "As 0.003 6.013 24.526", "Ga 2.006 2.006 25.944", "As 2.007 4.010 27.362", "Ga 4.010 0.003 28.781", "Ga 0.003 4.011 17.434", "As 0.003 6.013 18.854", "Ga 2.005 2.006 20.271", "As 2.006 4.009 21.689", "Ga 4.010 0.003 23.107", "As 4.010 2.006 24.526", "Ga 6.013 6.013 25.944", "As 6.014 0.002 27.362", "Ga 0.003 4.010 28.781", "Ga 0.003 -0.001 17.434", "As 0.003 2.005 18.850", "Ga 2.007 6.013 20.271", "As 2.006 0.002 21.689", "Ga 4.010 4.009 23.107", "As 4.010 6.013 24.525", "Ga 6.014 2.006 25.944", "As 6.014 4.010 27.362", "Ga 0.003 0.002 28.781", "As 4.010 6.013 30.199", "Ga 6.014 2.006 31.619", "As 6.014 4.010 33.037", "Ga 0.004 0.003 34.463", "As 0.003 2.006 35.909", "As 4.010 2.006 30.199", "Ga 6.014 6.013 31.619", "As 6.014 0.003 33.037", "Ga 0.004 4.010 34.463", "As 0.003 6.013 35.909", "As 0.003 6.013 30.199", "Ga 2.007 2.006 31.618", "As 2.007 4.010 33.037", "Ga 4.011 0.003 34.463", "As 4.011 2.006 35.908", "As 0.003 2.006 30.199", "Ga 2.007 6.013 31.619", "As 2.007 0.003 33.037", "Ga 4.011 4.010 34.463", "As 4.011 6.013 35.909", "Al 7.005 6.987 37.986", "Ni 5.018 7.039 39.406", "Al 7.022 7.010 40.881", "Ni 5.014 7.014 42.309", "Al 5.028 5.044 37.986", "Ni 3.008 4.992 39.406", "Al 5.011 5.021 40.880", "Ni 3.012 5.017 42.309", "Al 7.005 2.980 37.986", "Ni 5.018 3.032 39.406", "Al 7.022 3.003 40.881", "Ni 5.014 3.007 42.309", "Al 5.028 1.037 37.986", "Ni 3.008 0.985 39.406", "Al 5.011 1.014 40.880", "Ni 3.012 1.010 42.309", "Al 2.998 6.987 37.986", "Ni 1.011 7.039 39.406", "Al 3.015 7.010 40.881", "Ni 1.007 7.014 42.309", "Al 1.021 5.044 37.986", "Ni 7.015 4.992 39.406", "Al 1.004 5.021 40.880", "Ni 7.019 5.017 42.309", "Al 2.998 2.980 37.986", "Ni 1.011 3.032 39.406", "Al 3.015 3.003 40.881", "Ni 1.007 3.007 42.309", "Al 1.021 1.037 37.986", "Ni 7.015 0.985 39.406", "Al 1.004 1.014 40.880", "Ni 7.019 1.010 42.309", "Al 7.018 7.020 43.776", "Ni 5.014 7.016 45.250", "Al 7.018 7.018 46.696", "Ni 5.014 7.017 48.143", "Al 7.019 7.016 49.605", "Ni 5.015 7.017 51.077", "Al 7.018 7.017 52.529", "Al 5.015 5.011 43.776", "Ni 3.012 5.015 45.250", "Al 5.015 5.013 46.696", "Ni 3.012 5.014 48.143", "Al 5.014 5.015 49.605", "Ni 3.011 5.014 51.077", "Al 5.015 5.014 52.529", "Al 7.018 3.013 43.776", "Ni 5.014 3.009 45.250", "Al 7.018 3.011 46.696", "Ni 5.014 3.010 48.143", "Al 7.019 3.009 49.605", "Ni 5.015 3.010 51.077", "Al 7.018 3.010 52.529", "Al 5.015 1.004 43.776", "Ni 3.012 1.008 45.250", "Al 5.015 1.006 46.696", "Ni 3.012 1.007 48.143", "Al 5.014 1.008 49.605", "Ni 3.011 1.007 51.077", "Al 5.015 1.007 52.529", "Al 3.011 7.020 43.776", "Ni 1.007 7.016 45.250", "Al 3.011 7.018 46.696", "Ni 1.007 7.017 48.143", "Al 3.012 7.016 49.605", "Ni 1.008 7.017 51.077", "Al 3.011 7.017 52.529", "Al 1.008 5.011 43.776", "Ni 7.019 5.015 45.250", "Al 1.008 5.013 46.696", "Ni 7.019 5.014 48.143", "Al 1.007 5.015 49.605", "Ni 7.018 5.014 51.077", "Al 1.008 5.014 52.529", "Al 3.011 3.013 43.776", "Ni 1.007 3.009 45.250", "Al 3.011 3.011 46.696", "Ni 1.007 3.010 48.143", "Al 3.012 3.009 49.605", "Ni 1.008 3.010 51.077", "Al 3.011 3.010 52.529", "Al 1.008 1.004 43.776", "Ni 7.019 1.008 45.250", "Al 1.008 1.006 46.696", "Ni 7.019 1.007 48.143", "Al 1.007 1.008 49.605", "Ni 7.018 1.007 51.077", "Al 1.008 1.007 52.529"], "doped": ["As 4.009 6.067 7.278", "Ga 6.186 2.020 8.883", "As 6.007 4.017 10.297", "Ga -0.005 7.988 11.715", "As -0.008 1.996 13.118", "Ga 2.003 6.001 14.550", "As 1.990 -0.011 15.969", "As 4.009 1.868 7.663", "Ga 5.839 6.027 8.884", "As 6.007 0.011 10.297", "Ga -0.004 4.021 11.716", "As -0.008 6.003 13.148", "Ga 1.985 1.994 14.551", "As 1.990 3.996 15.969", "As 0.002 5.877 7.666", "Ga 1.832 2.020 8.883", "As 2.001 4.018 10.296", "Ga 4.002 0.014 11.716", "As 3.999 1.997 13.149", "Ga 5.992 6.001 14.550", "As 5.997 -0.011 15.968", "As 0.002 2.060 7.277", "Ga 2.179 6.028 8.884", "As 2.000 0.011 10.297", "Ga 4.002 3.980 11.715", "As 3.999 6.003 13.117", "Ga 6.010 1.994 14.551", "As 5.997 3.996 15.969", "H 4.008 4.558 7.150", "H 4.010 0.504 7.021", "H 4.008 2.654 6.383", "H 0.002 6.663 6.385", "H 0.001 4.512 7.026", "H 0.002 0.553 7.143", "Ga 3.992 3.990 17.387", "As 3.988 5.995 18.803", "Ga 5.992 1.984 20.223", "As 5.987 3.987 21.641", "Ga -0.025 -0.024 23.060", "As -0.029 1.979 24.478", "Ga 1.974 5.982 25.895", "As 1.969 -0.030 27.313", "Ga 3.973 3.974 28.734", "Ga 3.992 -0.012 17.387", "As 3.989 1.988 18.807", "Ga 5.990 5.992 20.223", "As 5.987 -0.020 21.641", "Ga -0.025 3.983 23.059", "As -0.028 5.985 24.477", "Ga 1.973 1.975 25.896", "As 1.971 3.978 27.315", "Ga 3.971 -0.036 28.733", "Ga -0.015 3.995 17.387", "As -0.019 5.995 18.807", "Ga 1.983 1.984 20.223", "As 1.979 3.987 21.641", "Ga 3.982 -0.023 23.059", "As 3.977 1.979 24.477", "Ga 5.980 5.981 25.894", "As 5.974 -0.031 27.312", "Ga -0.035 3.974 28.731", "Ga -0.015 -0.017 17.386", "As -0.019 1.988 18.803", "Ga 1.985 5.992 20.223", "As 1.980 -0.020 21.641", "Ga 3.982 3.983 23.058", "As 3.978 5.985 24.476", "Ga 5.979 1.975 25.895", "As 5.977 3.978 27.314", "Ga -0.038 -0.034 28.728", "As 3.965 5.976 30.155", "Ga 5.975 1.970 31.568", "As 5.959 3.968 32.989", "Ga -0.024 -0.069 34.423", "As -0.117 1.932 35.888", "As 3.971 1.967 30.150", "Ga 5.968 5.975 31.573", "As 5.987 -0.033 32.991", "Ga -0.058 3.922 34.421", "As -0.006 5.934 35.858", "As -0.044 5.978 30.148", "Ga 1.964 1.965 31.563", "As 1.938 3.964 32.979", "Ga 3.981 -0.055 34.408", "As 3.856 1.962 35.851", "As -0.038 1.967 30.145", "Ga 1.955 5.973 31.569", "As 1.973 -0.037 32.987", "Ga 3.939 3.950 34.393", "As 3.968 5.951 35.839", "Al 7.111 6.988 37.913", "Pt 5.016 7.063 39.285", "Al 7.063 7.020 40.902", "Ni 5.021 7.031 42.315", "Al 5.052 4.973 37.869", "Ni 3.031 5.019 39.390", "Al 5.018 5.002 40.898", "Ni 3.020 5.023 42.310", "Al 7.054 3.007 38.005", "Ni 5.028 3.046 39.371", "Al 7.029 3.014 40.873", "Ni 5.019 3.019 42.331", "Al 5.064 1.156 37.867", "Ni 3.026 0.983 39.383", "Al 5.018 1.063 40.899", "Ni 3.021 1.017 42.313", "Al 2.913 6.974 37.868", "Ni 1.023 7.035 39.378", "Al 2.988 7.019 40.901", "Ni 1.015 7.014 42.330", "Al 1.023 5.007 37.987", "Ni 7.009 5.024 39.406", "Al 1.015 5.021 40.867", "Ni 7.027 5.026 42.308", "Al 2.995 3.000 37.992", "Ni 1.026 3.006 39.406", "Al 3.026 3.012 40.868", "Ni 1.016 3.006 42.291", "Al 1.035 1.056 37.955", "Ni 7.017 0.989 39.398", "Al 1.016 1.011 40.870", "Ni 7.025 1.016 42.307", "Al 7.020 7.027 43.783", "Ni 5.019 7.021 45.264", "Al 7.023 7.022 46.698", "Ni 5.017 7.020 48.143", "Al 7.020 7.018 49.606", "Ni 5.015 7.017 51.077", "Al 7.018 7.017 52.529", "Al 5.022 5.024 43.781", "Ni 3.014 5.018 45.252", "Al 5.019 5.017 46.698", "Ni 3.014 5.016 48.142", "Al 5.016 5.017 49.606", "Ni 3.011 5.014 51.077", "Al 5.015 5.014 52.529", "Al 7.028 3.019 43.775", "Ni 5.019 3.015 45.253", "Al 7.023 3.014 46.698", "Ni 5.017 3.013 48.144", "Al 7.020 3.011 49.607", "Ni 5.015 3.010 51.077", "Al 7.018 3.010 52.529", "Al 5.022 1.009 43.784", "Ni 3.014 1.016 45.254", "Al 5.019 1.011 46.698", "Ni 3.014 1.011 48.142", "Al 5.016 1.008 49.606", "Ni 3.011 1.007 51.077", "Al 5.015 1.007 52.529", "Al 3.021 7.026 43.783", "Ni 1.013 7.020 45.253", "Al 3.014 7.022 46.698", "Ni 1.010 7.019 48.144", "Al 3.014 7.018 49.606", "Ni 1.008 7.017 51.077", "Al 3.011 7.017 52.529", "Al 1.014 5.011 43.775", "Ni 7.026 5.017 45.251", "Al 1.011 5.017 46.698", "Ni 7.022 5.016 48.143", "Al 1.009 5.016 49.607", "Ni 7.018 5.014 51.077", "Al 1.008 5.014 52.529", "Al 3.013 3.019 43.776", "Ni 1.012 3.013 45.253", "Al 3.015 3.015 46.698", "Ni 1.010 3.013 48.147", "Al 3.013 3.011 49.607", "Ni 1.008 3.010 51.077", "Al 3.011 3.010 52.529", "Al 1.014 1.011 43.776", "Ni 7.027 1.016 45.253", "Al 1.011 1.010 46.699", "Ni 7.022 1.010 48.143", "Al 1.009 1.009 49.607", "Ni 7.018 1.007 51.077", "Al 1.008 1.007 52.529"]}, "run_times": ["r²SCAN relaxation in our DFT code, 5 runs (178 atoms): 411 to 748 s each on 16 vCPUs (AMD EPYC).", "search of the dopant's sites with the learned potential PET-MAD (178 atoms): 121 s on 16 vCPUs (AMD EPYC).", "r²SCAN single point in our DFT code, 6 runs (178 to 356 atoms): 333 to 760 s each on 32 vCPUs (AMD EPYC).", "HSE06 single point in our DFT code, 3 runs (178 atoms): 276 to 327 s each on 32 vCPUs (AMD EPYC).", "r²SCAN single point in our DFT code, 6 runs (178 atoms): 139 to 175 s each on 16 vCPUs (AMD EPYC).", "run in our DFT code that needed a larger machine, 3 runs (178 atoms): 806 to 1,141 s each on 32 vCPUs (AMD EPYC).", "HSE06 single point in our DFT code, 3 runs (178 atoms): 754 to 1,043 s each on 60 vCPUs (Intel Xeon).", "r²SCAN relaxation in our DFT code, 3 runs (356 atoms): 655 to 958 s each on 32 vCPUs (AMD EPYC).", "r²SCAN band edges of a bulk crystal in our DFT code, 2 runs (2 atoms): 5 to 7 s each on 16 vCPUs (AMD EPYC).", "HSE06 band edges of a bulk crystal in our DFT code (2 atoms): 8 s on 16 vCPUs (AMD EPYC)."]}